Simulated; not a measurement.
{"formula": "Zn8Se7S", "space_group": "F-43m", "property": "point defect", "of": {"defect": "Al on Zn's site", "site": ["Zn", "16e", 0.1252, 0.1252, 0.1252]}, "method": {"name": "HSE06 supercell at one k-point, with the atoms relaxed from where r²SCAN left them after a search in PBEsol, and corrected for its size, with r²SCAN's changes of energy in a larger supercell of 128 atoms", "program": "VASP 6.6.1, with our DFT code for the band gap and the permittivities, and pydefect 0.10.1 for the correction", "known_error": "Twenty donors' levels were 0.13 eV from measured ones on average, but the eight deeper than 0.1 eV were 0.3 off and the worst 1.2; those tests had no larger supercell and no relaxation in the hybrid."}, "notes": ["Only the nearest neighbours are listed, so longer bonds may be left out. An element's sites are numbered in the order in which the structure lists them.", "The remaining notes are on the crystal's structure and ground state.", "The gap in r²SCAN is typically 20 to 30% too narrow, by our tests."], "caution": "Some of these results are doubtful; see the notes after them.", "values": {"host_band_gap_eV": 2.46, "stable_charges": [1, 0], "transition_levels": [{"charges": "+1/0", "above_valence_band_eV": 2.44, "below_conduction_band_eV": 0.02, "kind": "shallow donor"}]}, "structure": {"cell": {"a": 11.264}, "sites": [["Zn", "16e", 0.1252, 0.1252, 0.1252], ["Zn", "16e", 0.6216, 0.6216, 0.6216], ["Se", "4a", 0, 0, 0], ["Se", "24g", 0.5006, 0.25, 0.25], ["S", "4b", 0.5, 0.5, 0.5]], "relaxed_in": "r²SCAN", "starting_structure": "an ordered model of a disordered alloy, made by putting other elements into a structure from the Materials Project or the Crystallography Open Database and relaxing it with the learned potential PET-OMat"}, "ground_state": {"method": "r²SCAN", "program": "our DFT code", "energy_above_hull_meV_per_atom": 5, "magnetic_order": "none"}, "notes_on_the_results": {"notes": ["Charges from +1 to −1 were calculated, in a supercell of 64 atoms whose images lie 11.3 Å apart. There, at one mean-value k-point, away from Γ, VASP relaxed 18 defect structures with PBEsol, and then, with r²SCAN, the best at each charge that the defect held. A relaxation stops, often at its first step in the second functional, once it is predicted to gain under 4 meV more in the first or 8 meV in the second, and that gain is counted. One that runs out of steps may have up to 50 meV left. The size correction (after Kumagai and Oba) uses a static permittivity of 9.4. Each of two sites of Zn had its own search through the charges. The numbers here are for the site Zn1, on which the defect costs least in r²SCAN, to within 0.05 eV, at a charge of +1.", "VASP then relaxed the perfect cell and three of the defect's structures in HSE06, on the same lattice. The perfect cell's atoms moved by up to 0.01 Å, which gained 0.00 eV, and the defect's structures were given the same moves beforehand. The valence-band top is the perfect cell's highest level, moved by r²SCAN's step from its k-point to the true top. The gap of 2.46 eV is HSE06's by our DFT code on r²SCAN's structure, less the 0.01 eV by which relaxing narrowed it at the cell's k-point.", "With r²SCAN, VASP also relaxed the states that are stable or nearly so in a larger supercell, of 128 atoms whose images lie 15.9 Å apart, and corrected them likewise. That changed their energies by +0.01 eV at +1. HSE06 wasn't run in that cell, and its energies at those charges are given the same changes.", "As the Fermi level rises through the gap, the defect's charge goes from +1 to 0. (+1/0) is shallow: no deeper state of its electron was found, and a hydrogen-like model with a calculated band mass of 0.15 free-electron masses binds it by roughly 0.023 eV. No negative state was found to be stable in the gap.", "Counting from the valence-band top, the study from r²SCAN's energies, in HSE06's gap of 2.47 eV on r²SCAN's structure, has (+1/0) shallow, about 0.023 eV from the conduction-band bottom by a hydrogen-like model.", "At a charge of +1, it has 4 Se at 2.40 Å, where Zn had 4 Se at 2.44 Å.", "In HSE06 some of the charge is in a band at a charge of 0, so that state is left out.", "The defect's own relaxation in HSE06 gained 0.00 eV at +1 and 0.03 eV at −1.", "At a charge of −1 the extra electrons spread widely from each of the search's usual starting structures that settled in PBEsol, whose conduction band lies too low. So four distorted starting structures were relaxed again at a k-point where that band lies 0.81 eV higher. The lowest structure that kept those electrons localised was relaxed in r²SCAN at the usual k-point, and kept them there too.", "The levels on the other site are only for information, and are from r²SCAN's energies in the first supercell, counted from HSE06's valence-band top. On Zn2 it costs 0.05 eV more in mid-gap, and has (+1/0) shallow, about 0.023 eV from the conduction-band bottom by a hydrogen-like model.", "These further numbers aren't settled. A state at a charge of 0 isn't counted, since some of the charge is in a band. If it is counted, then by HSE06's own states, at +1, 0 and −1, (+1/0) lies 0.56 eV inside the conduction band. The energy of so spread an electron depends on the cell. At its one k-point, the perfect crystal's lowest empty level lies 0.86 eV above the conduction-band bottom, and the electron gains up to 0.09 eV by exchange with itself.", "A shallow level's depth isn't the hybrid's own, since the model takes its mass and permittivity from the study in r²SCAN. HSE06 often makes so wide a gap too narrow, by a few tenths of an eV or, in the widest, by over 2 eV, so levels may lie further from one edge or both than is given, and one just inside the true gap may be missed."]}, "run_times": {"this_property": ["Our DFT code, r²SCAN single point (16 atoms, 3×3×3 k-mesh): 11 s on 4 vCPUs (AMD EPYC).", "Our DFT code, HSE06 single point with band energies (16 atoms, 3×3×3 k-mesh, bands at 1 k-point): 40 s on 16 vCPUs (AMD EPYC).", "Our DFT code, r²SCAN single point with band energies (16 atoms, 4×4×4 k-mesh, bands at 4 k-points): 17 s on 4 vCPUs (AMD EPYC).", "Our DFT code, r²SCAN DFPT Γ-point phonons, permittivity and Born charges with their ground state (16 atoms, 4×4×4 k-mesh, further k-points of its own for the field's response): 63 s on 16 vCPUs (AMD EPYC).", "pydefect, finite-size charge corrections, 21 runs: 2 to 3 s each on 4 vCPUs, summing to 50 s.", "Its runs, timed or not, include those on the perfect crystal, and the semilocal search for the defect's structures."]}}